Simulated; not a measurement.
{"formula": "Na3InCr2Se6", "space_group": "C2/m", "property": "band gap", "method": {"name": "HSE06, without phonons or spin–orbit coupling", "program": "dft", "known_error": "In our tests on 44 magnetic insulators of 3d metals, HSE06 missed the measured gap, mostly an edge of absorption, by 0.7 eV on average, and was usually too wide."}, "notes": ["The least direct gap is taken within one spin.", "HSE06's band edges were sought on its k-mesh, at points where the ground state's bands lie at or near their edges, and where its own levels pointed to a narrower gap. So a place that symmetry doesn't fix is usually taken from those bands, and is only rough.", "HSE06 can open a false gap in a magnetic chalcogenide, pnictide or intermetallic compound of V, Cr, Fe, Co or Ni that is really a metal, or make a real gap far too wide: in one of our tests three times the measured one.", "HSE06 with spin–orbit coupling isn't set up here for magnets.", "Spin–orbit coupling, which is left out, may change this gap.", "Coordinates of k are in the reciprocal axes of the conventional cell.", "The remaining notes are on the crystal's structure and ground state.", "r²SCAN can choose the wrong magnetic order, or give one to a crystal that really has none."], "caution": "The crystal's structure or ground state is in some doubt; see the notes after the results.", "values": {"band_gap_eV": 1.84, "gap_type": "indirect", "valence_top_at": "Γ", "conduction_bottom_at": "near k = (0.25, 1, 0.33)", "least_direct_gap_eV": 2.06, "least_direct_gap_at": "Γ", "band_gap_with_spin_orbit_eV": null}, "structure": {"cell": {"a": 6.655, "b": 11.53, "c": 7.195, "beta": 108.09}, "sites": [["Na", "2a", 0, 0, 0], ["Na", "4g", 0, 0.3378, 0], ["In", "2d", 0, 0.5, 0.5], ["Cr", "4h", 0, 0.1671, 0.5], ["Se", "4i", 0.2178, 0, 0.7087], ["Se", "8j", 0.2458, 0.324, 0.7084]], "relaxed_in": "r²SCAN", "starting_structure": "a calculated one from the Alexandria database"}, "ground_state": {"method": "r²SCAN", "program": "dft", "energy_above_hull_meV_per_atom": 13, "band_gap_eV": 1.43, "magnetic_order": "ferromagnetic", "kind_of_order_is_decided_in_this_method": false}, "notes_on_the_results": {"notes": ["Both edges belong to the majority spin.", "The remaining notes are on the crystal's structure and ground state.", "The magnetic order is undecided, since the lowest states are too close to rank with confidence.", "The gap depends on the order: in r²SCAN and on the same k-points, another state, with opposed spins and no net moment, has a gap that is 0.16 eV wider."]}, "run_times": {"this_property": ["HSE06 single point with band energies (12 atoms, 30 k-points, bands at 9 k-points, spin-polarised): 62 s on 16 vCPUs (Intel Xeon).", "PBEsol+U single point (12 atoms, 12 k-points, spin-polarised): 7 s on 4 vCPUs (Intel Xeon).", "HSE06 single point (12 atoms, 30 k-points, spin-polarised): 54 s on 16 vCPUs (Intel Xeon).", "Together these used 31 vCPU-minutes."]}}